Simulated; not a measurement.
{"film": "amorphous In–Ga–Zn oxide (In:Ga:Zn = 1:2:1)", "defect": "a proton", "series": "Protons in whole cells of amorphous In–Ga–Zn oxides, from film to film", "method": "Plane-wave PAW DFT in our DFT code, at the one k-point (¼, ¼, ¼) and at the film's own fixed lattice. r²SCAN found the structures, with the middle of a smooth cutoff at 330 eV in the searches and then at 540 eV. HSE06, DD-PBE0 and HISS are single points at those structures, at 510 eV. DD-PBE0 has 1/ε∞ = 0.287 of exact exchange, by the film's calculated ε∞, and HISS is a double range-separated hybrid. An even number of electrons was relaxed without spin, and then tested for a lower magnetic state in r²SCAN, but not in the hybrids. \"HSE06, relaxed\" has each structure converged again in HSE06. The search alone was at the k-point (½, ½, ½). A site is named by the metals about its O in the perfect film. The proton was relaxed from three starts on every O, and from more on the lower ones, with no anneal of the film. The hydride was relaxed in holes throughout the cell, and again about the lowest. A minimum or a hop wasn't kept if its atoms that move over 0.5 Å are 20 or more, and form a chain across the cell, and so join their own images. A glass can relax for good when it's disturbed. So at low or limiting minima the defect was undone and the film relaxed, and any gain of over 0.05 eV was added back there, and at each minimum that is nearer to that film than to the first. That test can miss a gain, so a low site may still owe some of its depth to one. It can also find a gain that a form hadn't taken, which puts that form too high. At −1, H was also searched throughout the cell as a hydroxyl beside two electrons that metals trap, mostly by drawing two metals together as the O between them made way. That search was at (¼, ¼, ¼), and passed over any form whose undoing left the glass itself lower. Each such form has its own correction for images. It had no hops, so how fast it arises is unknown. Hops between those minima were then tried in rounds, the likeliest to carry the flow first, by nudged elastic bands or from guessed saddles, and each saddle was converged and relaxed down both sides. It gets the lesser of their gains, and lies no lower than either. A converged elastic band also joins its own ends, at its top, and a low one that failed to was run longer, with twice the images. A band can step over a narrow saddle or a gain, or pass through a minimum or a hop that spans the cell, and so may join its ends too low. The search paired only minima whose O lie within 3.5 Å in the perfect film, and tried at most two hops between two O. But the film can shift two O together, so a last stage also allowed pairs whose O lie further apart, and any hop that was guessed to be low. It tried those that were likely to lower the way across, in up to six rounds. The long-range barrier is the top of the lowest way that was found from a site to its own periodic image, over the cell's lowest site, without the zero-point energy. The diffusivity D is that of one defect in equilibrium on the whole periodic network, as the mean of three axes. The search aims at the lowest way in any direction, so D is often that of one channel, which repeats from cell to cell. Rates are from harmonic transition-state theory with quantum modes and no thermal expansion, times Skodje and Truhlar's tunnelling factor for a parabolic barrier. A prefactor is one saddle's rate divided by exp(−barrier/kT), so it includes the zero-point energy, which the barrier leaves out. Every method's rate has r²SCAN's prefactor, in which any other mode within 15 cm⁻¹ of zero counts as 15. The modes are the whole cell's, at the search's settings. A site's share of the time includes its vibrations' free energy, and a rate from the lowest site counts only for that site's share. Only the sites and saddles that matter most were converged at 540 eV, and have their own hybrids and modes. The rest keep the search's energies, moved as those moved on average, though a hybrid can reorder them by a few tenths of an eV. A linear fit of ours, of the hybrids' energies to interatomic distances, then picked any further minima of charge +1 that a hybrid might put under the lowest, and up to three of those were converged too. One was passed over if it lay in another relaxed film, or if its own or a neighbour's undoing showed a gain in r²SCAN, or by that fit one of over half its depth in a hybrid. No value is the fit's. It also picked saddles to converge, where their assumed heights made a hybrid's way across seem too low or too high. A step's free energy is never taken as lower than that of either end. Where unconverged minima more than halved D in that way, the weightiest were converged too. A missed hop would make D too low, and a missed deeper site too high. A real film also has rarer and deeper sites than one cell, and other defects that trap, so fewer defects should move more slowly there. A formation energy has the Fermi level at the same method's conduction edge, with the atoms at rest, counts O from ½O₂ and H from ½H₂, and has Kumagai and Oba's correction for a charge's images, as the mean over the cell's converged structures at that charge. The level is the Fermi level at which the lowest forms that were found at the two charges tie, wherever they lie in the cell. It's counted from that edge, so one in the gap is negative. D at the edge is for the Fermi level at the conduction edge, if the proton freely becomes the cell's lowest hydride or, where that was searched, its lowest hydroxyl beside two trapped electrons, which are assumed not to move. It counts H's own three modes in each. A hydride can in fact hop, which may raise it by several decades where the (+1/−1) level is in the gap, while a lower form at −1 would lower it. In, Ga and Zn count as bonded to O within 2.65, 2.35 and 2.5 Å, and to H within 2.45, 2.2 and 2.25. A bond to O is broken or made if it passes that by 0.15 Å on both sides.", "film's_making": "The film is modelled by 8 cubic, periodic and stoichiometric cells of 171 atoms, with no surface and no hydrogen of their own. A learned potential cooled each from a melt, at 10 K/ps from 1,900 to 700 K, at no pressure. r²SCAN relaxed the cells to zero pressure, though a cube keeps a shear stress of about 1 GPa, and aged them: it put a vacancy (neutral, and +2) or a proton at each O, or a hydride beside each metal atom, relaxed, undid that and relaxed again, and kept any form that was over 0.04 eV lower with no O–O or metal–metal bond. A wider search can still find lower ones. A sputtered or ALD film isn't made so, and its structure may differ.", "known_errors": "In six cells of different compositions, r²SCAN's search went on with more starts at every O and about 70% more hops, but within its limits on which minima it pairs. That moved the barrier by at most 0.04 eV (3%), and D at 300 °C by at most 0.4 of a decade. An anneal by a learned potential, of 32 ps at up to 900 K, then led to a deeper site in two, by 0.12 and 0.18 eV (9 and 15% of the barrier, and about a decade in D), or in all six, by up to 0.5, if changes that span the cell count. In 14 cells the lowest site and the two weightiest saddles were converged again in a cell eight times as large, in r²SCAN at the lower cutoff and with no new search. The heights of 27 saddles moved by 0.12 eV (root mean square; 9% of the mean barrier), and by up to 0.3, while 1 didn't converge. None of those cells was of lowered density. Some of a site's depth in a hybrid may be a gain of the film's that r²SCAN lacks. The remaining tests were of single hops in such films. At the full cutoff and with opposite finite differences, 12 hops' r²SCAN prefactors moved by 0.08 of a decade (root mean square; 20%), but the harmonic approximation itself wasn't tested. At the same structures, 31 r²SCAN barriers differed in VASP by 0.05 eV (root mean square; 6%). Against the RPA at the same structures, 36 barriers of defects with H were on average 12% lower in r²SCAN, and 7 to 8% in HSE06 and DD-PBE0, while HISS's scattered by 12%. For 24 of bare vacancies, the root mean square difference was 5% in HSE06 and DD-PBE0, 10% in r²SCAN and 14% in HISS.", "lab_check": "For H⁺ in crystalline In₂O₃, HSE06's diffusivity at 450 °C was 6 times the measured one, within our bar of 30 times, but its activation energy was 44% (0.21 eV) too high, which misses our bar of 25%. In amorphous InGaZnO₄, HSE06's diffusivity (a geometric mean of eight cells) was off from four measured ones by a factor of 12 (from the logarithms' root mean square), within the bar of 30, being about 12 times too low at 100 °C and 19 times too high at 400. Its activation energy was 54% (0.44 eV) over the slope through those four, which misses the bar of 25%, and the other methods' were 46 to 68% over. The search was widened after the first comparison, in which HSE06 had a factor of 14 and 61%. The four are from one study, by way of a later paper's figure, of films rich in H whose ratio we took to be 1:1:1, and don't lie on one line: deuterium's slope up to 200 °C is 0.89 eV, and H's from 300 °C is 1.29. In crystalline ZnO, where we set no bar as measured slopes disagree, HSE06's diffusivity at 300 °C was about 85 times two measured ones, which traps may lower. Models of films' anneals and transistors' drift that were built on like calculations have missed their tests against measurements.", "cell": {"name": "cell 3", "atoms": "In18 Ga36 Zn18 O99", "side_Å": 12.83, "film's_density_g/cm³": 5.66, "defects_per_cm³": "5e+20"}, "search": "445 relaxations and 378 tried hops (18 of them in the last stage) gave 302 minima and 295 saddles that were kept. Of those, 3 sites and 16 tops were converged at 540 eV and kept, which in r²SCAN at 300 °C have 100% of the defect's time and 88% of the resistance. The main ones are given.", "lowest_sites": [{"site": "O 120 (InGaZn)", "hydrogen": [{"nearest_O_Å": 0.973, "next_O_Å": 2.09, "between_those_O_Å": 2.72, "nearest_O's_metals": "Zn at 2.03 Å (4 O), In at 2.14 Å (6 O), In at 2.44 Å (6 O)", "Bader_charge_e": 0.59}], "film's_change": {"furthest_move": "Ga by 2.03 Å", "move_over_0.5_Å": "1 Ga, 8 O and 1 Zn", "bonds_broken": "2 In–O, 3 Ga–O and 1 Zn–O", "bonds_made": "3 Ga–O and 2 Zn–O"}, "over_the_lowest_eV": {"r²SCAN": 0.0, "HSE06": 0.0, "DD-PBE0": 0.0, "HISS": 0.0, "HSE06, relaxed": 0.0}, "share_of_the_defect's_time_in_r²SCAN": {"100 °C": "42%", "400 °C": "41%"}, "notes": ["This site came from another search of the cell, and was added once this one had ended. No hop from it or form at −1 about it was tried here, so the long-range barrier and D hold only once it's in equilibrium with the other sites. The lowest way out of it that a search at a single site found was 1.19 eV high in r²SCAN.", "With this form undone and the film converged, the film gains −0.04 eV in r²SCAN, 0.03 eV in HSE06, 0.04 eV in DD-PBE0 and 0.11 eV in HISS. Only a gain in the search's r²SCAN is added back."]}, {"site": "O 104 (InGa2)", "hydrogen": [{"nearest_O_Å": 0.977, "next_O_Å": 2.23, "between_those_O_Å": 3.06, "nearest_O's_metals": "Ga at 1.96 Å (5 O), Ga at 2.11 Å (6 O), In at 2.39 Å (6 O)", "Bader_charge_e": 0.6}], "film's_change": {"furthest_move": "Ga by 0.34 Å"}, "over_the_lowest_eV": {"r²SCAN": 0.01, "HSE06": 0.1, "DD-PBE0": 0.14, "HISS": 0.3, "HSE06, relaxed": 0.09}, "share_of_the_defect's_time_in_r²SCAN": {"100 °C": "52%", "400 °C": "41%"}}], "lowest_way_across_in_r²SCAN": {"steps": 20, "sites": "O 76 (In2GaZn), O 79 (Ga2Zn), O 163 (InGaZn), O 124 (Ga2Zn), O 167 (InGaZn2), O 147 (GaZn2), O 104 (InGa2), O 137 (In2Ga), O 82 (In2Ga), O 76 (In2GaZn)"}, "limiting_steps": [{"step": "the proton turns on its O", "top": "a saddle", "sites": ["In2GaZn"], "H_moves_Å": 1.9, "film's_change": {"furthest_move": "Zn by 0.61 Å", "move_over_0.5_Å": "1 Zn", "bonds_broken": "1 Zn–O"}, "hydrogen": [{"nearest_O_Å": 0.959, "next_O_Å": 2.37, "between_those_O_Å": 3.05, "nearest_O's_metals": "In at 2.09 Å (6 O), In at 2.12 Å (6 O)", "Bader_charge_e": 0.58}], "atoms_within_3.5_Å_of_the_moving_H_xyz": "H 0.00 0.00 0.00; O 0.25 0.33 0.87; Zn -0.10 -1.73 -1.34; O 1.43 -0.66 -1.77; O -0.12 1.79 -1.69; Ga 1.60 1.18 -1.51; O -1.92 -1.21 -1.13; O 0.37 -2.59 0.37; In -0.96 1.81 1.70; In 2.04 0.38 2.00; O 2.68 1.50 0.04; Zn -3.03 0.27 -0.72; O -2.55 1.92 0.22; Ga 2.02 -2.46 1.28; O -2.12 0.35 2.74; O 1.38 -1.60 2.78", "imaginary_wavenumber_cm⁻¹": 294, "over_the_lowest_site_eV": {"r²SCAN": 1.27, "HSE06": 1.37, "DD-PBE0": 1.4, "HISS": 1.49, "HSE06, relaxed": 1.37}, "prefactor_from_r²SCAN's_lowest_site_THz": {"100 °C": 42.0, "200 °C": 35.0, "300 °C": 32.0, "400 °C": 30.0}, "share_of_the_network's_resistance_in_r²SCAN": {"100 °C": "46%", "400 °C": "16%"}, "sets_the_barrier_in": ["HSE06", "HSE06, relaxed"]}, {"step": "the proton turns on its O", "top": "a saddle", "sites": ["InGaZn"], "H_moves_Å": 2.04, "film's_change": {"furthest_move": "O by 0.90 Å", "move_over_0.5_Å": "2 O and 1 Zn", "bonds_broken": "1 Zn–O", "bonds_made": "1 Zn–O"}, "hydrogen": [{"nearest_O_Å": 0.984, "next_O_Å": 1.95, "between_those_O_Å": 2.67, "nearest_O's_metals": "Ga at 1.88 Å (4 O), Zn at 1.93 Å (4 O)", "Bader_charge_e": 0.62}], "atoms_within_3.5_Å_of_the_moving_H_xyz": "H 0.00 0.00 0.00; O -0.71 -0.29 0.61; O 0.35 -0.63 -1.81; Ga -2.07 0.70 -0.23; Zn 0.05 -2.03 0.95; O -0.98 2.04 -0.91; Ga -1.23 -1.38 -2.26; O 0.93 -1.21 2.58; O 1.97 2.21 0.49; O -2.66 -0.29 -1.66; O -1.25 -2.84 -1.04; Ga 1.89 -1.55 -2.29; O -2.80 1.87 0.92", "imaginary_wavenumber_cm⁻¹": 186, "over_the_lowest_site_eV": {"r²SCAN": 1.15, "HSE06": 1.13, "DD-PBE0": 1.15, "HISS": 1.26, "HSE06, relaxed": 1.13}, "prefactor_from_r²SCAN's_lowest_site_THz": {"100 °C": 5.6, "200 °C": 5.3, "300 °C": 5.2, "400 °C": 5.1}, "share_of_the_network's_resistance_in_r²SCAN": {"100 °C": "12%", "400 °C": "27%"}}, {"step": "the proton moves to another O", "top": "a saddle", "sites": ["In2Ga", "In2GaZn"], "H_moves_Å": 3.51, "film's_change": {"furthest_move": "O by 1.08 Å", "move_over_0.5_Å": "3 O, 2 Zn, 1 Ga and 1 In", "bonds_broken": "2 Ga–O and 2 Zn–O", "bonds_made": "2 In–O and 1 Zn–O"}, "hydrogen": [{"nearest_O_Å": 1.202, "next_O_Å": 1.25, "between_those_O_Å": 2.41, "nearest_O's_metals": "Ga at 1.88 Å (4 O), In at 2.10 Å (5 O), In at 2.55 Å (6 O)", "Bader_charge_e": 0.6}], "atoms_within_3.5_Å_of_the_moving_H_xyz": "H 0.00 0.00 0.00; O 0.50 -0.73 0.82; O -0.07 0.88 -0.89; In 1.75 1.37 0.09; Ga 1.45 -1.72 -0.48; O -0.07 -1.93 -1.52; Zn -0.52 -0.30 -2.50; In -1.18 -1.88 1.33; O -0.05 2.25 1.54; In -1.36 2.39 -0.13; O -2.54 0.94 0.95; O 2.86 -0.49 -0.54; Ga -0.78 1.15 2.94; O -1.30 -0.60 3.06; O -2.88 -1.88 0.16", "imaginary_wavenumber_cm⁻¹": 837, "over_the_lowest_site_eV": {"r²SCAN": 1.29, "HSE06": 1.31, "DD-PBE0": 1.33, "HISS": 1.37, "HSE06, relaxed": 1.31}, "prefactor_from_r²SCAN's_lowest_site_THz": {"100 °C": 180.0, "200 °C": 83.0, "300 °C": 50.0, "400 °C": 36.0}, "share_of_the_network's_resistance_in_r²SCAN": {"100 °C": "21%", "400 °C": "20%"}, "sets_the_barrier_in": ["r²SCAN"]}, {"step": "the proton moves to another O", "top": "a saddle", "sites": ["Ga2Zn", "InGaZn2"], "H_moves_Å": 1.62, "film's_change": {"furthest_move": "O by 0.54 Å", "move_over_0.5_Å": "1 O"}, "hydrogen": [{"nearest_O_Å": 1.271, "next_O_Å": 1.28, "between_those_O_Å": 2.54, "nearest_O's_metals": "Ga at 1.93 Å (4 O), Ga at 2.10 Å (5 O), Zn at 2.33 Å (4 O)", "Bader_charge_e": 0.61}], "atoms_within_3.5_Å_of_the_moving_H_xyz": "H 0.00 0.00 0.00; O -0.38 -1.18 0.26; O 0.32 1.15 -0.47; O 1.84 -0.82 -1.44; In -1.74 1.48 -0.98; Ga 0.92 0.62 -2.33; O -1.86 1.43 1.11; Ga 1.26 -2.27 -0.47; Ga -2.11 -1.81 -0.33; O -0.90 0.34 -2.63; Zn 0.83 2.59 0.83; Zn -0.58 -2.09 2.39; O 1.05 1.70 2.55; Ga 3.37 -0.02 -0.74; Ga -2.91 0.10 1.90; O 1.90 -2.66 1.22", "imaginary_wavenumber_cm⁻¹": 1285, "over_the_lowest_site_eV": {"r²SCAN": 1.22, "HSE06": 1.36, "DD-PBE0": 1.44, "HISS": 1.68, "HSE06, relaxed": 1.35}, "prefactor_from_r²SCAN's_lowest_site_THz": {"100 °C": 20000.0, "200 °C": 4100.0, "300 °C": 1700.0, "400 °C": 1000.0}, "share_of_the_network's_resistance_in_r²SCAN": {"100 °C": "0%", "400 °C": "0%"}, "sets_the_barrier_in": ["DD-PBE0"]}, {"step": "the proton moves to another O", "top": "a saddle", "sites": ["In2GaZn", "In2Ga"], "H_moves_Å": 1.27, "film's_change": {"furthest_move": "O by 1.44 Å", "move_over_0.5_Å": "3 O", "bonds_broken": "2 In–O and 1 Ga–O", "bonds_made": "1 In–O and 1 Ga–O"}, "hydrogen": [{"nearest_O_Å": 1.187, "next_O_Å": 1.25, "between_those_O_Å": 2.4, "nearest_O's_metals": "Zn at 1.94 Å (4 O), Ga at 2.00 Å (5 O), In at 2.26 Å (5 O), In at 2.55 Å (7 O)", "Bader_charge_e": 0.62}], "atoms_within_3.5_Å_of_the_moving_H_xyz": "H 0.00 0.00 0.00; O 0.73 -0.30 0.89; O -0.49 0.12 -1.14; In 0.73 -1.64 -1.29; Ga -1.08 1.81 -1.31; Zn 0.67 1.10 2.24; Ga 0.66 -1.91 2.07; O 2.57 -0.61 -1.38; In 2.97 -0.26 0.64; O 1.46 -2.73 0.48; O 2.39 1.69 1.14; O -1.14 -2.29 1.83; O -3.22 -0.17 -0.34; O -0.99 -2.87 -1.34; Zn 1.91 2.76 -0.42; O -1.89 2.81 0.00; O 0.12 -0.58 3.43; O 0.26 3.06 -1.65", "imaginary_wavenumber_cm⁻¹": 753, "over_the_lowest_site_eV": {"r²SCAN": 1.36, "HSE06": 1.41, "DD-PBE0": 1.45, "HISS": 1.58, "HSE06, relaxed": 1.4}, "prefactor_from_r²SCAN's_lowest_site_THz": {"100 °C": 1800.0, "200 °C": 700.0, "300 °C": 390.0, "400 °C": 260.0}, "share_of_the_network's_resistance_in_r²SCAN": {"100 °C": "0%", "400 °C": "0%"}, "sets_the_barrier_in": ["HISS"]}], "long-range_barrier_eV": {"r²SCAN": 1.29, "HSE06": 1.37, "DD-PBE0": 1.44, "HISS": 1.58, "HSE06, relaxed": 1.37}, "its_range_across_methods": {"eV": 0.28, "percent_of_their_mean": 20}, "that_barrier_plus_the_lowest_site's_formation_energy_eV": {"r²SCAN": 0.27, "HSE06": 0.48, "DD-PBE0": 0.94, "HISS": 0.88, "HSE06, relaxed": 0.51}, "level_(+1/−1)_between_the_lowest_forms,_with_H⁻_alone_at_−1,_from_the_conduction_edge_eV": {"r²SCAN": 0.93, "HSE06": 0.79, "DD-PBE0": 0.36, "HISS": 0.49, "HSE06, relaxed": 0.75}, "that_level_with_the_lower_of_H⁻_and_a_hydroxyl_beside_two_trapped_electrons_eV": {"r²SCAN": 0.71, "HSE06": 0.54, "DD-PBE0": 0.12, "HISS": 0.32, "HSE06, relaxed": 0.5}, "methods_agree_on_that_one's_sign": true, "diffusivity": {"100 °C": {"log10_of_D_in_cm²/s": {"r²SCAN": -18.0, "HSE06": -18.7, "DD-PBE0": -19.1, "HISS": -20.7, "HSE06, relaxed": -18.6}, "range_in_decades": 2.7, "log10_of_D_at_the_edge": "the same", "proton's_over_deuteron's_in_r²SCAN": 2.5}, "200 °C": {"log10_of_D_in_cm²/s": {"r²SCAN": -14.5, "HSE06": -15.0, "DD-PBE0": -15.3, "HISS": -16.5, "HSE06, relaxed": -14.9}, "range_in_decades": 2.0, "log10_of_D_at_the_edge": "the same", "proton's_over_deuteron's_in_r²SCAN": 2.1}, "300 °C": {"log10_of_D_in_cm²/s": {"r²SCAN": -12.3, "HSE06": -12.5, "DD-PBE0": -12.8, "HISS": -13.8, "HSE06, relaxed": -12.5}, "range_in_decades": 1.6, "log10_of_D_at_the_edge": "the same", "proton's_over_deuteron's_in_r²SCAN": 1.8}, "400 °C": {"log10_of_D_in_cm²/s": {"r²SCAN": -10.7, "HSE06": -10.8, "DD-PBE0": -11.0, "HISS": -11.9, "HSE06, relaxed": -10.8}, "range_in_decades": 1.2, "log10_of_D_at_the_edge": "the same", "proton's_over_deuteron's_in_r²SCAN": 1.7}}, "Arrhenius_fit_of_D": {"activation_energy_eV": {"r²SCAN": 1.22, "HSE06": 1.31, "DD-PBE0": 1.35, "HISS": 1.46, "HSE06, relaxed": 1.31}, "log10_of_D0_in_cm²/s": {"r²SCAN": -1.5, "HSE06": -1.0, "DD-PBE0": -0.9, "HISS": -1.0, "HSE06, relaxed": -1.0}}, "notes": ["The defect was undone at 66 minima of charge +1, and the film gained under 0.05 eV at each, in r²SCAN.", "At 1 of these sites and saddles the modes failed, or didn't suit a minimum or a saddle, so the others' stand in."], "run_times": ["rough r²SCAN relaxations of a search, in our DFT code, 64 runs (171 atoms): 40 to 181 s each on 4 vCPUs (AMD EPYC, Intel Xeon).", "rough r²SCAN searches for saddles, from guesses or nudged elastic bands, with their descents, in our DFT code, 120 runs (172 atoms): 731 to 4,020 s each on 4 vCPUs (AMD EPYC, Intel Xeon).", "rough r²SCAN searches for saddles, from guesses or nudged elastic bands, with their descents, in our DFT code, 18 runs (172 atoms): 47 to 669 s each on 8 vCPUs (AMD EPYC, Intel Xeon).", "rough r²SCAN relaxations of a search, in our DFT code, 8 runs (171 atoms): 24 to 174 s each on 8 vCPUs (AMD EPYC, Intel Xeon).", "r²SCAN relaxation and single point, in our DFT code, 2 runs (172 atoms): 13 to 14 s each on one H200.", "single points in HSE06, DD-PBE0, HISS, with the search for lower states, in our DFT code, 9 runs (171 to 172 atoms): 41 to 78 s each on one H100.", "HSE06 relaxation and single point, in our DFT code, 2 runs (172 atoms): 21 to 24 s each on one H200.", "the whole cell's rough r²SCAN force constants, by finite differences, in our DFT code, 12 runs (172 atoms): 123 to 168 s each on one H200.", "single points in HSE06, DD-PBE0, HISS, with the search for lower states, in our DFT code, 11 runs (172 atoms): 37 to 67 s each on one H200.", "r²SCAN saddle search and single point, in our DFT code, 10 runs (172 atoms): 13 to 28 s each on one H200.", "HSE06 saddle search and single point, in our DFT code, 9 runs (172 atoms): 27 to 57 s each on one H200.", "HSE06 saddle search and single point, in our DFT code, 7 runs (172 atoms): 30 to 59 s each on one H100.", "the molecule H₂ in each method, in our DFT code (2 atoms): 43 s on one H200.", "r²SCAN saddle search and single point, in our DFT code, 6 runs (172 atoms): 280 to 752 s each on 8 vCPUs (Intel Xeon).", "the whole cell's rough r²SCAN force constants, by finite differences, in our DFT code, 7 runs (172 atoms): 133 to 162 s each on one H100.", "r²SCAN relaxation and single point, in our DFT code, 2 runs (171 to 172 atoms): 18 to 21 s each on one H100.", "HSE06 relaxation and single point, in our DFT code (172 atoms): 35 s on one H100."]}